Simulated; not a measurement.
{"formula": "Bi5Nb2O12", "space_group": "C2/m", "property": "surface energy and band edges", "of": {"face": "(1 0 -1)", "termination": "O, with O at 0.12 Å and Bi at 0.30 Å beneath it as cut"}, "method": {"name": "r²SCAN on a slab, with HSE06 for the band edges that are marked so", "program": "dft", "known_error": "Magnets with a gap are untested, and on ten faces of other crystals ionisation energies were on average 0.8 eV too low in r²SCAN and 0.4 eV off in HSE06, and up to 1.7 and 1.1 too low."}, "notes": ["The slab was started in the crystal's magnetic order, and no other was tried at the face.", "The band edges are the crystal's own, and leave out the face's states in the gap.", "The slab's atoms weren't shaken in DFT, so any distortion that orders the orbitals at the face may have been missed. In our tests with a U on six faces whose ions have a choice of orbitals, shaking lowered two surface energies, by 12 and 23%.", "The slab is bare and stoichiometric. A learned potential (PET-OMat) chose its cut and starting positions, from which r²SCAN relaxed it, with its middle held. A reconstruction may have been missed.", "The remaining notes are on the crystal's structure and ground state.", "With spin–orbit coupling a gap in r²SCAN is usually too narrow, so it needn't be nearer the real one than the gap without.", "r²SCAN can choose the wrong magnetic order, or give one to a crystal that really has none."], "caution": "Some of these results are doubtful; see the notes after them.", "structure": {"cell": {"a": 12.875, "b": 6.05, "c": 7.683, "beta": 108.34}, "sites": [["Bi", "2a", 0, 0, 0], ["Bi", "4i", 0.3023, 0, 0.1495], ["Bi", "4i", 0.3116, 0, 0.6859], ["Nb", "4h", 0, 0.2326, 0.5], ["O", "4i", 0.008, 0, 0.3144], ["O", "4i", 0.4971, 0, 0.6746], ["O", "8j", 0.1522, 0.2512, 0.082], ["O", "8j", 0.16, 0.2562, 0.5991]], "relaxed_in": "r²SCAN", "starting_structure": "a calculated one from the Alexandria database", "slab": {"atoms": 190, "thickness_A": 18.4, "surface_cell": {"a": 6.05, "b": 25.5, "gamma": 90.0}}}, "values": {"surface_energy_J_per_m2": 0.21, "ionisation_energy_eV": 3.47, "electron_affinity_eV": 2.62, "ionisation_energy_hse06_eV": 3.89, "electron_affinity_hse06_eV": 2.27, "gap_at_face_eV": 0.24, "filled_surface_states_above_valence_top_eV": 0.34, "empty_surface_states_below_conduction_bottom_eV": 0.26, "tensile_surface_stress_averaged_over_directions_N_per_m": 0.5, "outer_atoms_move_out_from_slab_middle_A": {"O": -0.05}}, "ground_state": {"method": "r²SCAN", "program": "dft", "energy_above_hull_meV_per_atom": 111, "magnetic_order": "antiferromagnetic"}, "notes_on_the_results": {"notes": ["The surface stress isn't converged with thickness: a thinner slab gives 0.1 N/m.", "The cut breaks 10.4 Bi–O (2.38 to 2.54 Å) bonds per nm², besides 5.2 Bi–O (2.76 Å) contacts, for the two new faces together.", "The values leave out spin–orbit coupling, which takes the crystal's gap from 0.85 to 0.75 eV, and can move both band edges.", "The remaining notes are on the crystal's structure and ground state.", "The ground state's band edges weren't searched for again with spin–orbit coupling, so its gap with that may be too wide.", "Where a spin is spread over several atoms, as here, the gap in r²SCAN was typically about half of HSE06's in our tests."]}, "run_times": {"this_property": ["The learned potential PET-OMat, first guess at the structure, which DFT may not use (38 atoms): 12 s on 4 vCPUs (Intel Xeon).", "The learned potential PET-OMat, screening and relaxations of candidate slabs, 5 runs: from 9 s (at most 96 atoms) to 18 min (at most 200 atoms, 9 faces) on 16 vCPUs (AMD EPYC), summing to 31 min.", "r²SCAN relaxation in a fixed cell, 7 runs (spin-polarised, cell with vacuum): from 4.5 min (114 atoms, 15 k-points, 2 steps) to 16 min (114 atoms, 8 k-points, 9 steps) on 16 vCPUs, summing to 57 min.", "r²SCAN relaxation in a fixed cell, 2 runs (76 atoms, 8 k-points, spin-polarised, cell with vacuum, 8 steps): 10 to 11 s each on one H100 GPU.", "r²SCAN relaxation in a fixed cell (190 atoms, 15 k-points, spin-polarised, cell with vacuum, 9 steps): 20 min on 32 vCPUs (Intel Xeon).", "r²SCAN single point, 13 runs (spin-polarised): from 36 s (38 atoms, 100 k-points) to 21 min (114 atoms, 45 k-points, cell with vacuum) on 16 vCPUs, summing to 80 min.", "r²SCAN single point, 2 runs (38 atoms, 75 k-points): 45 s and 59 s (spin-polarised) on 4 vCPUs.", "r²SCAN single point (190 atoms, 28 k-points, spin-polarised, cell with vacuum): 20 min on 32 vCPUs (Intel Xeon).", "r²SCAN single point with band energies, 4 runs (spin-polarised): from 12 s (38 atoms, 24 k-points, bands at 1 k-point) to 28 min (114 atoms, 45 k-points, bands at 14 k-points, cell with vacuum) on 16 vCPUs, summing to 48 min.", "HSE06 single point with band energies (38 atoms, 24 k-points, bands at 6 k-points, spin-polarised): 1.7 min on 32 vCPUs (AMD EPYC).", "HSE06 single point (114 atoms, 3 k-points, spin-polarised, cell with vacuum): 19 min on 16 vCPUs (Intel Xeon).", "HSE06 single point, 2 runs (spin-polarised, cell with vacuum): 17 min (76 atoms, 8 k-points) and 41 min (114 atoms, 6 k-points) on 32 vCPUs (Intel Xeon).", "Together these used 116 vCPU-hours and 21 s of an H100.", "These runs were for 3 cuts of its faces together."]}}